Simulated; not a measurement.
{"formula": "NiRh2Te2", "space_group": "Ibam", "property": "Bader charges", "method": {"name": "r²SCAN, with Bader's analysis of the density", "program": "our DFT code", "known_error": "In our tests on over 100 crystals, our DFT code's and VASP's mean charges of an element differed by 0.01 e in the median, and by about 0.3 e at most, in perchlorates, where our DFT code's match a calculation with all the electrons."}, "notes": ["A Bader charge is not an oxidation state: in a salt it's usually smaller, and in an alloy it also counts how the atoms share the space.", "Our own script averages the atoms' charges, and gives any maximum of the density on a bond between two like atoms of a non-metal or metalloid to those atoms.", "Electrons between the atoms, as in an electride, count as an atom's unless the density has a maximum there.", "The values leave out spin–orbit coupling."], "structure": {"cell": {"a": 6.337, "b": 10.803, "c": 5.075}, "sites": [["Ni", "4a", 0, 0, 0.25], ["Rh", "8j", 0.1345, 0.3916, 0], ["Te", "8j", 0.2346, 0.1464, 0]], "relaxed_in": "r²SCAN", "starting_structure": "a calculated one from the Open Quantum Materials Database"}, "values": {"mean_charges_e": {"Ni": 0.0, "Rh": -0.2, "Te": 0.2}, "mean_basin_volumes_Å3": {"Ni": 11.7, "Rh": 16.9, "Te": 20.7}}, "ground_state": {"method": "r²SCAN", "program": "our DFT code", "energy_above_hull_meV_per_atom": 32, "magnetic_order": "none"}, "run_times": {"this_property": ["Our DFT code, r²SCAN single point with Bader charges (10 atoms, 576 k-points): 50 s on 4 vCPUs (AMD EPYC)."]}}